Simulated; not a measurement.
{"formula": "SbSiTe3", "space_group": "R-3", "property": "spin–orbit splittings at the band edges", "method": {"name": "r²SCAN with spin–orbit coupling", "program": "dft", "known_error": "In our tests on 11 semiconductors with no atom heavier than tellurium, r²SCAN's split-off energies were typically 5% under the measured ones (in Carrier and Wei, arXiv:cond-mat/0403409), while its gaps are usually too narrow, and its spin splittings have had only one test against measurement (Sakano et al., arXiv:1205.3005)."}, "notes": ["The bands, and so the gap, were made self-consistent with spin–orbit coupling, with no atom moved.", "The crystal has an inversion, which with time reversal keeps every level twofold, so no band's spins are split.", "Coordinates of k are in the reciprocal axes of the conventional cell.", "The remaining notes are on the crystal's structure and ground state.", "Without spin–orbit coupling, a narrow gap in r²SCAN+rVV10 of a compound of Sb, Te, Hg or Tl can be too wide as well as too narrow.", "With spin–orbit coupling a gap in r²SCAN+rVV10 is usually too narrow, so it needn't be nearer the real one than the gap without."], "values": {"r²SCAN_gap_without_the_coupling_eV": 0.74, "r²SCAN_gap_with_the_coupling_eV": 0.51, "valence_top_at": "zone-boundary point k = (0, 0, 1.5)", "conduction_bottom_at": "zone-boundary point k = (0, 0, 1.5)", "valence_spin_splitting_meV": 0, "valence_spin_splitting_coefficient_α_eV_Å": 0, "conduction_spin_splitting_meV": 0, "conduction_spin_splitting_coefficient_α_eV_Å": 0}, "measured": ["Measured: band gap 0.6 eV (powder, optical absorption edge)."], "structure": {"cell": {"a": 7.204, "c": 21.635}, "sites": [["Sb", "6c", 0, 0, 0.1665], ["Si", "6c", 0, 0, 0.4468], ["Te", "18f", -0.0002, 0.3321, 0.5904]], "relaxed_in": "r²SCAN+rVV10", "starting_structure": "a calculated one from the Open Quantum Materials Database"}, "ground_state": {"method": "r²SCAN+rVV10", "program": "dft", "energy_above_hull_meV_per_atom": 0, "magnetic_order": "none"}, "notes_on_the_results": {"notes": ["Without the coupling, the conduction edge at the zone-boundary point k = (0, 0, 1.5) has three levels within 545 meV. With it, the second pair of levels there lies 599 meV higher than the first, and the third 928 meV higher. The closest fit to one threefold level has a split-off energy of 597 meV. That doesn't count as a value, since levels so far apart may be unrelated, and fit by chance.", "Without the coupling, the valence edge isn't a threefold level that lies clear of the other bands, so it gets no split-off energy."]}, "run_times": {"this_property": ["r²SCAN single point, 2 runs (10 atoms): 6 s (32 k-points) and 9 s (5×5×5 k-mesh) on 4 vCPUs (AMD EPYC).", "r²SCAN single point with band energies (10 atoms, 81 k-points, bands at 90 k-points): 11 s on 16 vCPUs (AMD EPYC).", "r²SCAN single point with band energies, 3 runs (10 atoms, 81 k-points): from 12 s (bands at 30 k-points) to 17 s (bands at 38 k-points) on 4 vCPUs (AMD EPYC), summing to 42 s.", "r²SCAN+SOC single point with band energies (10 atoms, 4×4×4 k-mesh, with a search for the band edges): 99 s on 16 vCPUs (AMD EPYC).", "Together these used 33 vCPU-minutes."]}}